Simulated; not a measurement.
{"property": "core-level binding energies and their shifts (XPS)", "surface": "bare anatase TiO₂(101)", "species": "What this step leaves on the surface.", "step": "Dissociative adsorption, on bare anatase TiO₂(101): Ti(OiPr)₄ dissociates at its bond to OiPr", "equation": "Ti(OiPr)₄ → Ti(OiPr)₃* + OiPr*", "notation": "A star marks what is bound to the surface. OiPr is isopropoxo.", "molecules": ["Ti(OiPr)₄, tetraisopropoxotitanium (TTIP)"], "structure_from": "r²SCAN+rVV10 in our DFT code relaxed it, after a search with a learned potential. In that functional the step's energy is -3.11 eV, where a negative one is downhill. That doesn't show that the step occurs, and the product may have lower forms.", "series": ["Core levels after a step on several surfaces: Ti(OiPr)₄ dissociates at its bond to OiPr, changing the surface", "Core levels after a step on bare anatase TiO₂(101): TiL₄ dissociates at its bond to L, changing the ligand L"], "slab": "The slab was cut from the bulk crystal, with 4 corrugated layers, of which the lowest is held. Its back is bare and relaxed. Here its cell has 100 O, 49 Ti, 12 C and 28 H in all, on 1.16 nm², which makes 0.86 of the added species per nm².", "definition": "A binding energy is the energy that takes one electron out of that atom's core shell, with the other electrons relaxed and the nuclei held, as in the main line of an X-ray photoelectron spectrum (XPS). It counts from the clean face's vacuum level, with the substrate's own lines held where they are on the clean face, as spectra are aligned in practice. A measured spectrum counts from the sample's Fermi level, and so lies several eV lower, so it's the distances between the lines here, the substrate's included, that compare with one. A shift is this line less the other, so that a positive one is a higher binding energy. Its initial-state part is the change in the depth of the shell's Kohn–Sham level without a hole, and its final-state part is the rest, which is negative where the hole is better screened. Satellites, multiplets and vibrations are left out.", "method": "Plane-wave PAW DFT in VASP 6.6.1, in r²SCAN, HSE06 and PBEsol, all on that one structure, with a cutoff of 450 eV, real-space projectors, Gaussian smearing of 0.05 eV, the Γ point, and the Coulomb kernel cut off across the vacuum. The PAW files are O, Ti_sv, C and H. Each energy is the difference of two self-consistent total energies, with and without the hole (ΔSCF). The hole is spherical and has no spin, and the rest of the core is frozen. The runs have no spin. The electron leaves the slab. Our own classical correction turns the thin slab, with a hole in every cell, into a thick solid with one hole. It treats the hole as a charge in a layered dielectric (after Komsa and Pasquarello, Phys. Rev. Lett. 110, 095505, 2013), whose permittivity is the slab's own answer to a field in r²SCAN. With a hole the bands' fillings are held, with few or no empty bands, so VASP's warnings of too few bands and of their order are expected. The energy is minimised until a step gains under 3 meV, or for at most 16 steps (twice, if those still gain over 30), in PBEsol from the ground state's orbitals, and then in each other functional from the last one's. That aims at the state which grows out of the ground state, though where the hole pulls an empty level down, electrons can drift into it. Charges are Bader's, from critic2, and count the hole's own. They're only a rough guide to a shift, since a hole makes its atom's basin swell, and the border between two atoms of one element moves easily. So a species' gain of Bader electrons overstates what the hole draws from the slab, most of all where its atom is bonded to the surface. A bond here is a distance within about 0.4 Å of the sum of two covalent radii.", "scale": "The calculation gives only differences, so each functional is made to match one measured line of each element, which no shift depends on: Ti 2p3/2 at 453.8 eV from the Fermi level in titanium (as given by the X-Ray Data Booklet), with HSE06 made to match r²SCAN on TiCl4 gas instead; O 1s at 539.9 eV in H2O gas (as given by Ozaki et al., 2016); C 1s at 290.84 eV in CH4 gas (as given by Wang and Chong, 2025). ", "known_errors": "Our lab check was on OH, water and small molecules on oxides, half of them on TiO₂. r²SCAN missed 14 measured shifts between two lines of one element in one sample by 0.30 eV on average, or 11% of their mean size (HSE06 by 0.31 eV and PBEsol by 0.29 eV), and by 1.1 at most, and had the right sign in 14 of the 14 of 0.2 eV or more. It missed 4 distances between lines of unlike elements by 0.34 eV on average, or 0.16% (HSE06 by 0.26 eV and PBEsol by 0.53 eV), and by 0.5 at most. That met our own marks. It had no case like this one, with such a species on this sort of substrate, so these values' errors may be larger. A transition metal's own line in a compound is less sure: r²SCAN missed 6 measured shifts of Ti, Cr, Fe and Co between gases by 0.45 eV on average, or 18% (HSE06 by 0.30 eV). The scale of Ti is set in a metallic crystal, and carries over to other materials less well. On such scales r²SCAN's binding energies of gases were off from measurements by -0.1 to +0.1 eV for Sn, -1.2 to -0.3 eV for Ti, -1.1 to -0.3 eV for Cr, +0.3 to +0.4 eV for Fe and +0.2 to +0.9 eV for Co (at most 0.3%), and no other element was tested. A distance between such a line and another element's has that error too, and shifts between like compounds should be surer. On the molecules by which we chose the PAW files, r²SCAN's shifts differed on average from those of all-electron PySCF, whose whole core relaxes, by 0.09 eV for Ti (3%; 3 molecules; 0.10 eV in the final-state part alone), 0.03 eV for O (2%; 8 molecules; 0.05 eV in the final-state part alone) and 0.05 eV for C (1%; 10 molecules; 0.03 eV in the final-state part alone). In tests on a few insulators and semiconductors, a line moved by 0.03 eV on average and 0.16 at most with the holes twice as far apart, at the same coverage (21 holes, in PBEsol); by 0.03 eV on average and 0.10 at most with a thicker slab (9 holes, in PBEsol); by 0.01 eV on average and 0.08 at most with a finer k-mesh (15 holes, in PBEsol); by 0.03 eV on average and 0.13 at most with a cutoff of 600 eV and exact projectors (9 holes, in r²SCAN). Between our thin slabs of one compound, the distance of the substrate's own lines from each other varies by up to about 0.4 eV (0.7 in SrTiO₃). No shift of a surface species from a free molecule was checked against measurements, and such a one also has the error of the face's vacuum level. The lines are for this coverage, and include the field of the species in the other cells. In three PBEsol tests outside metals, a quarter of the coverage moved a line by 0.14 to 0.37 eV, or 14 to 27% of the species' change to the vacuum level. A line also depends on its structure: bonds 0.02 Å shorter moved one molecule's Hf 4f by 0.22 eV.", "substrate": {"about": "Its own lines are of a hole on one atom near the clean slab's middle, which is only 6 Å under its outermost atoms, moved by their initial-state shifts to the mean of that element's atoms there.", "binding_energy_eV": {"Ti 2p3/2": {"r²SCAN": 463.4, "HSE06": 463.7, "PBEsol": 462.98}, "O 1s": {"r²SCAN": 535.58, "HSE06": 535.64, "PBEsol": 535.67}}, "electronic_permittivity_in_the_slab's_middle_in_r²SCAN": 5.4, "change_of_the_vacuum_level_from_the_clean_face's_in_r²SCAN_eV": -1.59}, "lines": [{"line": "Ti 2p3/2", "atom": "Ti1", "which_is": "Ti in C9H21O3Ti, bonded to 3 O, and to 2 O of the surface", "atoms_like_it_with_itself": 1, "bond_lengths_ang": {"O": [1.77, 1.91, 1.93], "surface O": [1.84, 2.12]}, "height_over_the_clean_face's_outermost_heavy_atom_ang": 1.2, "binding_energy_eV": {"r²SCAN": 463.33, "HSE06": 463.6, "PBEsol": 462.92}, "shifts": [{"from": "the substrate's own line", "eV": {"r²SCAN": -0.07, "HSE06": -0.1, "PBEsol": -0.06}, "initial-state_part_in_r²SCAN_eV": -0.24, "final-state_part_in_r²SCAN_eV": 0.17}, {"from": "free Ti(OiPr)4's Ti bonded to 4 O", "eV": {"r²SCAN": 1.04, "HSE06": 1.13, "PBEsol": 0.94}, "initial-state_part_in_r²SCAN_eV": 2.4, "final-state_part_in_r²SCAN_eV": -1.36}], "in_r²SCAN": {"bader_charge_without_and_with_the_hole_e": [2.26, 2.04], "species'_gain_of_bader_electrons_with_the_hole": 0.48, "correction_for_the_hole's_images_already_included_eV": 3.6}}, {"line": "O 1s", "atom": "O2", "which_is": "O in C9H21O3Ti, bonded to C and Ti, and to Ti of the surface", "atoms_like_it_with_itself": 2, "bond_lengths_ang": {"C": [1.45], "Ti": [1.93], "surface Ti": [2.15]}, "height_over_the_clean_face's_outermost_heavy_atom_ang": 1.3, "binding_energy_eV": {"r²SCAN": 537.01, "HSE06": 537.08, "PBEsol": 537.06}, "shifts": [{"from": "the substrate's own line", "eV": {"r²SCAN": 1.43, "HSE06": 1.44, "PBEsol": 1.39}, "initial-state_part_in_r²SCAN_eV": 0.68, "final-state_part_in_r²SCAN_eV": 0.75}, {"from": "free Ti(OiPr)4's O bonded to C and Ti", "eV": {"r²SCAN": 0.69, "HSE06": 0.75, "PBEsol": 0.63}, "initial-state_part_in_r²SCAN_eV": 1.97, "final-state_part_in_r²SCAN_eV": -1.28}], "in_r²SCAN": {"bader_charge_without_and_with_the_hole_e": [-1.17, -0.72], "species'_gain_of_bader_electrons_with_the_hole": 0.24, "range_of_the_like_atoms'_initial-state_shifts_from_this_one_eV": [0.0, 0.05], "correction_for_the_hole's_images_already_included_eV": 3.58}}, {"line": "C 1s", "atom": "C3", "which_is": "C in C3H7O, bonded to H, O and 2 C", "atoms_like_it_with_itself": 1, "bond_lengths_ang": {"H": [1.1], "O": [1.42], "C": [1.52, 1.52]}, "height_over_the_clean_face's_outermost_heavy_atom_ang": 2.2, "binding_energy_eV": {"r²SCAN": 291.66, "HSE06": 291.74, "PBEsol": 291.68}, "shifts": [{"from": "free Ti(OiPr)4's C bonded to H, O and 2 C", "eV": {"r²SCAN": -0.09, "HSE06": -0.09, "PBEsol": -0.11}, "initial-state_part_in_r²SCAN_eV": 1.14, "final-state_part_in_r²SCAN_eV": -1.23}], "in_r²SCAN": {"bader_charge_without_and_with_the_hole_e": [0.54, -0.56], "species'_gain_of_bader_electrons_with_the_hole": 0.23, "correction_for_the_hole's_images_already_included_eV": 3.65}}, {"line": "O 1s", "atom": "O4", "which_is": "O in C3H7O, bonded to C, and to Ti of the surface", "atoms_like_it_with_itself": 1, "bond_lengths_ang": {"C": [1.42], "surface Ti": [1.79]}, "height_over_the_clean_face's_outermost_heavy_atom_ang": 1.3, "binding_energy_eV": {"r²SCAN": 536.35, "HSE06": 536.36, "PBEsol": 536.46}, "shifts": [{"from": "the substrate's own line", "eV": {"r²SCAN": 0.77, "HSE06": 0.71, "PBEsol": 0.79}, "initial-state_part_in_r²SCAN_eV": 0.22, "final-state_part_in_r²SCAN_eV": 0.55}, {"from": "free Ti(OiPr)4's O bonded to C and Ti", "eV": {"r²SCAN": 0.03, "HSE06": 0.02, "PBEsol": 0.03}, "initial-state_part_in_r²SCAN_eV": 1.52, "final-state_part_in_r²SCAN_eV": -1.49}], "in_r²SCAN": {"bader_charge_without_and_with_the_hole_e": [-1.09, -0.69], "species'_gain_of_bader_electrons_with_the_hole": 0.34, "correction_for_the_hole's_images_already_included_eV": 3.51}}, {"line": "O 1s", "atom": "O5", "which_is": "O in C9H21O3Ti, bonded to C and Ti", "atoms_like_it_with_itself": 1, "bond_lengths_ang": {"C": [1.41], "Ti": [1.77]}, "height_over_the_clean_face's_outermost_heavy_atom_ang": 2.9, "binding_energy_eV": {"r²SCAN": 537.24, "HSE06": 537.25, "PBEsol": 537.34}, "shifts": [{"from": "the substrate's own line", "eV": {"r²SCAN": 1.66, "HSE06": 1.61, "PBEsol": 1.67}, "initial-state_part_in_r²SCAN_eV": 0.86, "final-state_part_in_r²SCAN_eV": 0.8}, {"from": "free Ti(OiPr)4's O bonded to C and Ti", "eV": {"r²SCAN": 0.92, "HSE06": 0.92, "PBEsol": 0.91}, "initial-state_part_in_r²SCAN_eV": 2.16, "final-state_part_in_r²SCAN_eV": -1.24}], "in_r²SCAN": {"bader_charge_without_and_with_the_hole_e": [-1.13, -0.69], "species'_gain_of_bader_electrons_with_the_hole": 0.29, "correction_for_the_hole's_images_already_included_eV": 3.72}}, {"line": "C 1s", "atom": "C6", "which_is": "C in C9H21O3Ti, bonded to 3 H and C", "atoms_like_it_with_itself": 6, "bond_lengths_ang": {"H": [1.09, 1.09, 1.09], "C": [1.51]}, "height_over_the_clean_face's_outermost_heavy_atom_ang": 3.1, "binding_energy_eV": {"r²SCAN": 290.31, "HSE06": 290.35, "PBEsol": 290.28}, "shifts": [{"from": "free Ti(OiPr)4's C bonded to 3 H and C", "eV": {"r²SCAN": 0.16, "HSE06": 0.18, "PBEsol": 0.12}, "initial-state_part_in_r²SCAN_eV": 1.23, "final-state_part_in_r²SCAN_eV": -1.07}], "in_r²SCAN": {"bader_charge_without_and_with_the_hole_e": [-0.02, -1.13], "species'_gain_of_bader_electrons_with_the_hole": 0.18, "range_of_the_like_atoms'_initial-state_shifts_from_this_one_eV": [-0.07, 0.53], "correction_for_the_hole's_images_already_included_eV": 3.77}}, {"line": "C 1s", "atom": "C7", "which_is": "C in C9H21O3Ti, bonded to H, O and 2 C", "atoms_like_it_with_itself": 2, "bond_lengths_ang": {"H": [1.09], "O": [1.45], "C": [1.51, 1.52]}, "height_over_the_clean_face's_outermost_heavy_atom_ang": 2.5, "binding_energy_eV": {"r²SCAN": 291.95, "HSE06": 292.05, "PBEsol": 291.92}, "shifts": [{"from": "free Ti(OiPr)4's C bonded to H, O and 2 C", "eV": {"r²SCAN": 0.2, "HSE06": 0.22, "PBEsol": 0.14}, "initial-state_part_in_r²SCAN_eV": 1.35, "final-state_part_in_r²SCAN_eV": -1.15}], "in_r²SCAN": {"bader_charge_without_and_with_the_hole_e": [0.49, -0.58], "species'_gain_of_bader_electrons_with_the_hole": 0.19, "correction_for_the_hole's_images_already_included_eV": 3.7}}, {"line": "C 1s", "atom": "C8", "which_is": "C in C9H21O3Ti, bonded to H, O and 2 C", "atoms_like_it_with_itself": 1, "bond_lengths_ang": {"H": [1.1], "O": [1.41], "C": [1.52, 1.52]}, "height_over_the_clean_face's_outermost_heavy_atom_ang": 4.1, "binding_energy_eV": {"r²SCAN": 292.53, "HSE06": 292.62, "PBEsol": 292.54}, "shifts": [{"from": "free Ti(OiPr)4's C bonded to H, O and 2 C", "eV": {"r²SCAN": 0.78, "HSE06": 0.8, "PBEsol": 0.76}, "initial-state_part_in_r²SCAN_eV": 1.81, "final-state_part_in_r²SCAN_eV": -1.03}], "in_r²SCAN": {"bader_charge_without_and_with_the_hole_e": [0.55, -0.52], "species'_gain_of_bader_electrons_with_the_hole": 0.24, "correction_for_the_hole's_images_already_included_eV": 3.92}}, {"line": "C 1s", "atom": "C9", "which_is": "C in C3H7O, bonded to 3 H and C", "atoms_like_it_with_itself": 2, "bond_lengths_ang": {"H": [1.09, 1.09, 1.09], "C": [1.52]}, "height_over_the_clean_face's_outermost_heavy_atom_ang": 2.4, "binding_energy_eV": {"r²SCAN": 290.19, "HSE06": 290.22, "PBEsol": 290.17}, "shifts": [{"from": "free Ti(OiPr)4's C bonded to 3 H and C", "eV": {"r²SCAN": 0.04, "HSE06": 0.05, "PBEsol": 0.01}, "initial-state_part_in_r²SCAN_eV": 1.21, "final-state_part_in_r²SCAN_eV": -1.17}], "in_r²SCAN": {"bader_charge_without_and_with_the_hole_e": [0.05, -1.1], "species'_gain_of_bader_electrons_with_the_hole": 0.18, "correction_for_the_hole's_images_already_included_eV": 3.68}}, {"line": "O 1s", "atom": "O10", "which_is": "surface O bonded to 3 Ti, and to Ti of the species", "atoms_like_it_with_itself": 1, "bond_lengths_ang": {"Ti": [2.01, 2.02, 2.1], "species Ti": [2.12]}, "height_over_the_clean_face's_outermost_heavy_atom_ang": -0.5, "binding_energy_eV": {"r²SCAN": 536.0, "HSE06": 536.14, "PBEsol": 536.06}, "shifts": [{"from": "the substrate's own line", "eV": {"r²SCAN": 0.42, "HSE06": 0.49, "PBEsol": 0.39}, "initial-state_part_in_r²SCAN_eV": 0.22, "final-state_part_in_r²SCAN_eV": 0.2}], "in_r²SCAN": {"bader_charge_without_and_with_the_hole_e": [-1.26, -0.81], "correction_for_the_hole's_images_already_included_eV": 3.4}}, {"line": "Ti 2p3/2", "atom": "Ti11", "which_is": "surface Ti bonded to 5 O, and to O of the species", "atoms_like_it_with_itself": 3, "bond_lengths_ang": {"O": [1.83, 1.87, 1.93, 2.01, 2.08], "species O": [2.16]}, "height_over_the_clean_face's_outermost_heavy_atom_ang": -0.7, "binding_energy_eV": {"r²SCAN": 463.33, "HSE06": 463.63, "PBEsol": 462.9}, "shifts": [{"from": "the substrate's own line", "eV": {"r²SCAN": -0.07, "HSE06": -0.07, "PBEsol": -0.08}, "initial-state_part_in_r²SCAN_eV": -0.13, "final-state_part_in_r²SCAN_eV": 0.06}], "in_r²SCAN": {"bader_charge_without_and_with_the_hole_e": [2.3, 2.09], "range_of_the_like_atoms'_initial-state_shifts_from_this_one_eV": [0.0, 0.29], "correction_for_the_hole's_images_already_included_eV": 3.37}}, {"line": "O 1s", "atom": "O12", "which_is": "surface O bonded to 2 Ti, and to Ti of the species", "atoms_like_it_with_itself": 1, "bond_lengths_ang": {"Ti": [2.03, 2.06], "species Ti": [1.84]}, "height_over_the_clean_face's_outermost_heavy_atom_ang": 0.1, "binding_energy_eV": {"r²SCAN": 535.95, "HSE06": 536.04, "PBEsol": 535.99}, "shifts": [{"from": "the substrate's own line", "eV": {"r²SCAN": 0.37, "HSE06": 0.39, "PBEsol": 0.33}, "initial-state_part_in_r²SCAN_eV": 0.22, "final-state_part_in_r²SCAN_eV": 0.15}], "in_r²SCAN": {"bader_charge_without_and_with_the_hole_e": [-1.18, -0.76], "correction_for_the_hole's_images_already_included_eV": 3.47}}], "agreement_of_the_functionals": {"shifts_whose_sign_they_agree_on": 11, "shifts_whose_sign_they_disagree_on": 0, "other_shifts_within_0.1_eV_of_zero_in_one_or_more": 5, "their_mean_span": "0.06 eV, or 11% of the shifts' mean size"}, "clean_face's_top_atoms'_binding_energies_in_r²SCAN_eV": ["O bonded to 2 Ti, 0.0 Å deep: 535.58", "Ti bonded to 5 O, 0.9 Å deep: 463.26", "O bonded to 3 Ti, 0.6 Å deep: 535.92", "Ti bonded to 6 O, 1.4 Å deep: 463.46", "O bonded to 3 Ti, 1.4 Å deep: 535.66", "O bonded to 3 Ti, 2.4 Å deep: 536.18"], "structure": {"about": "In Å, with z along the outward normal. The atoms with lines are numbered, and the rest of the species and the slab's nearest atoms follow.", "cell_ang": [[11.325, 0.0, 0.0], [0.0, 10.247, 0.0], [0.0, 0.0, 29.0]], "atoms": ["Ti1 0.00 0.00 0.00", "O2 -1.71 0.90 0.04", "C3 0.74 -4.90 0.93", "O4 0.13 -3.97 0.04", "O5 -0.10 -0.65 1.64", "C6 -1.97 2.48 1.84", "C7 -2.46 1.18 1.25", "C8 -0.38 -1.39 2.82", "C9 2.19 -4.50 1.17", "O10 0.01 1.17 -1.77", "Ti11 1.93 1.74 -1.93", "O12 0.00 -1.47 -1.10", "C -3.96 1.18 1.01", "H -0.90 2.44 2.03", "H -2.17 3.30 1.15", "H -2.48 2.68 2.79", "H -2.23 0.36 1.93", "H -4.27 2.06 0.44", "H -4.27 0.27 0.50", "H -4.46 1.22 1.98", "C -0.03 -4.98 2.23", "H 2.81 -4.68 0.29", "H 2.25 -3.44 1.43", "H 2.61 -5.08 1.99", "H 0.71 -5.87 0.43", "H -1.10 -5.10 2.04", "H 0.32 -5.84 2.81", "H 0.12 -4.09 2.83", "C -1.70 -2.13 2.65", "C -0.37 -0.47 4.03", "H -1.83 -2.84 3.47", "H -2.54 -1.44 2.66", "H -1.70 -2.68 1.71", "H 0.43 -2.11 2.92", "H -1.12 0.31 3.93", "H 0.61 0.01 4.15", "H -0.58 -1.04 4.93", "C 3.19 -0.24 1.63", "C 2.71 1.07 1.06", "C 2.13 2.02 2.09", "O 1.71 0.85 0.03", "H 4.01 -0.05 2.33", "H 3.55 -0.90 0.84", "H 2.38 -0.74 2.18", "H 3.54 1.57 0.55", "H 2.90 2.27 2.83", "H 1.80 2.93 1.61", "H 1.29 1.55 2.61", "Ti 0.02 -3.46 -1.67", "O 1.96 3.42 -1.20", "O 1.84 2.69 -3.54", "O 3.80 1.25 -1.88", "Ti -1.91 1.76 -1.92", "Ti 0.01 -0.59 -2.93", "O 1.90 -0.16 -2.75", "O 3.77 -1.74 -1.27", "O -1.91 3.44 -1.19", "O -1.88 -0.16 -2.74", "O -5.64 3.35 -1.24", "O 0.02 -2.35 -3.50", "O 1.95 -3.82 -1.96", "O -3.77 1.28 -1.96", "O -3.74 -1.72 -1.26", "O -1.91 -3.82 -1.88", "O 0.02 5.01 -2.54", "Ti 1.91 4.55 -2.67", "Ti 3.80 -3.35 -2.14", "Ti -5.66 1.74 -2.14", "O -1.80 2.71 -3.52", "Ti 3.77 -0.58 -2.71", "O 3.80 4.92 -2.65", "O 0.01 -0.16 -4.74"]}, "run_times": ["the ground state of a slab in VASP, in PBEsol and then r²SCAN and then HSE06, with its answer to a field (189 atoms): 4,904 s on 16 vCPUs (Intel Xeon).", "a core hole of a slab in VASP, in PBEsol and then r²SCAN and then HSE06, 12 runs (189 atoms): 2,398 to 4,899 s each on 16 vCPUs (AMD EPYC, Intel Xeon)."]}